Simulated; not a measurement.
{"formula": "CaPdAgGe2", "space_group": "I-4m2", "property": "Bader charges", "method": {"name": "r²SCAN, with Bader's analysis of the density", "program": "our DFT code", "known_error": "In our tests on over 100 crystals, our DFT code's and VASP's mean charges of an element differed by 0.01 e in the median, and by about 0.3 e at most, in perchlorates, where our DFT code's match a calculation with all the electrons."}, "notes": ["A Bader charge is not an oxidation state: in a salt it's usually smaller, and in an alloy it also counts how the atoms share the space.", "Our own script averages the atoms' charges, and gives any maximum of the density on a bond between two like atoms of a non-metal or metalloid to those atoms.", "Electrons between the atoms, as in an electride, count as an atom's unless the density has a maximum there."], "values": {"mean_charges_e": {"Ca": 1.44, "Pd": -0.58, "Ag": -0.28, "Ge": -0.29}, "mean_basin_volumes_Å3": {"Ca": 14.3, "Pd": 21.4, "Ag": 20.1, "Ge": 20.8}}, "structure": {"cell": {"a": 4.33, "c": 10.39}, "sites": [["Ca", "2a", 0, 0, 0], ["Pd", "2c", 0, 0.5, 0.25], ["Ag", "2d", 0, 0.5, 0.75], ["Ge", "4e", 0, 0, 0.3826]], "relaxed_in": "r²SCAN", "starting_structure": "a calculated one from the Alexandria database"}, "ground_state": {"method": "r²SCAN", "program": "our DFT code", "energy_above_hull_meV_per_atom": 44, "magnetic_order": "none"}, "run_times": {"this_property": ["Our DFT code, r²SCAN single point with Bader charges (5 atoms, 864 k-points): 18 s on 4 vCPUs (AMD EPYC)."]}}